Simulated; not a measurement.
{"formula": "RbTlMgF4", "space_group": "I4mm", "property": "phonon spectrum", "method": {"name": "harmonic phonons by finite displacements in r²SCAN", "program": "The DFT code for the forces and phonopy 4.13 for the interpolation, with our own scripts for the force constants and sums", "known_error": "In our tests of r²SCAN on insulators without moments, the highest optical frequency at Γ, without any longitudinal shift, was typically 1.3% from the measured one (91 crystals) and the entropy at 298 K 1.2% (62), with nine in ten within about 6 and 4%, but one soft polar mode was 30% too low."}, "notes": ["The force constants are from frozen waves at 10 distinct wavevectors, on a superlattice that is at least 11 Å across.", "The LO–TO splitting is from Born charges and ε∞ found by perturbation theory with r²SCAN.", "The optical frequencies at Γ are without the shift of the longitudinal modes.", "The sums over the modes are given whether or not the crystal survives to each temperature, and leave out anharmonicity and thermal expansion.", "An instability between the calculated wavevectors could be missed, as could a weak one to a uniform strain.", "The Debye temperature is that of a Debye spectrum with the same mean frequency, and can lie far from the usual one, which rests on the sound waves.", "The dispersion's lines are in the reciprocal axes of the conventional cell, and run from Γ up to the wave that doubles the primitive cell. A point with * is interpolated, which is least sure for the lowest branches, and can make a real mode imaginary. At ζ = 0 the longitudinal modes have their shift for that direction.", "Wavevectors q are in the reciprocal axes of the conventional cell.", "The vibrations are calculated without spin–orbit coupling, which can shift them with such heavy atoms.", "The remaining notes are on the crystal's structure and ground state.", "Without spin–orbit coupling, the gap in r²SCAN of a halide of Tl or Pb is typically about 10% too narrow.", "With spin–orbit coupling a gap in r²SCAN is usually too narrow, so it needn't be nearer the real one than the gap without."], "values": {"has_imaginary_modes": false, "highest_frequency_cm-1": 517, "optical_frequencies_at_gamma_cm-1": [53, 53, 91, 100, 100, 115, 161, 161, 186, 186, 201, 271, 271, 310, 335, 437, 437, 443], "highest_longitudinal_frequency_at_gamma_cm-1": 517, "frequencies_at_zone_boundary_cm-1": {"q = (0, 0, 1)": [21, 21, 42, 42, 53, 95, 101, 101, 149, 162, 162, 188, 188, 201, 270, 270, 313, 353, 437, 437, 509], "q = (1/2, 0, 1/2)": [36, 49, 62, 81, 85, 107, 126, 140, 141, 185, 193, 195, 225, 253, 271, 278, 299, 413, 425, 435, 441], "q = (1/2, 1/2, 0)": [52, 53, 53, 85, 87, 87, 90, 100, 102, 164, 168, 213, 245, 247, 265, 291, 330, 381, 381, 437, 460]}, "dispersion_cm-1": {"(ζ, 0, 0)": {"ζ = 0": [0, 0, 0, 53, 61, 91, 100, 115, 147, 161, 170, 186, 190, 201, 271, 310, 333, 335, 437, 443, 479], "ζ = 1/4*": [34, 36, 52, 68, 76, 87, 114, 115, 162, 176, 179, 189, 206, 232, 262, 299, 313, 359, 436, 437, 470], "ζ = 1/2": [36, 49, 62, 81, 85, 107, 126, 140, 141, 185, 193, 195, 224, 253, 270, 286, 293, 416, 426, 435, 438], "ζ = 3/4*": [36, 43, 48, 65, 90, 93, 112, 115, 166, 171, 179, 183, 191, 240, 262, 303, 314, 336, 436, 459, 466], "ζ = 1": [21, 21, 42, 42, 53, 95, 101, 101, 149, 162, 162, 188, 188, 201, 270, 270, 313, 353, 437, 437, 509]}, "(ζ, ζ, 0)": {"ζ = 0": [0, 0, 0, 53, 61, 91, 100, 115, 147, 161, 170, 186, 190, 201, 271, 310, 333, 335, 437, 443, 479], "ζ = 1/8*": [24, 28, 46, 61, 70, 85, 105, 114, 155, 170, 177, 188, 195, 213, 281, 304, 321, 342, 427, 440, 482], "ζ = 1/4": [42, 47, 53, 77, 78, 96, 106, 116, 139, 167, 192, 205, 222, 228, 291, 300, 306, 351, 404, 435, 481], "ζ = 3/8*": [49, 51, 54, 84, 89, 98, 99, 110, 116, 166, 172, 207, 240, 258, 267, 288, 327, 368, 384, 436, 470], "ζ = 1/2": [52, 53, 53, 85, 87, 87, 90, 100, 102, 164, 168, 213, 245, 247, 265, 291, 330, 381, 381, 437, 460]}, "(0, 0, ζ)": {"ζ = 0": [0, 0, 0, 53, 53, 94, 100, 100, 161, 161, 172, 186, 186, 201, 271, 271, 316, 335, 437, 437, 517], "ζ = 1/4*": [7, 7, 19, 51, 51, 94, 100, 100, 161, 161, 169, 186, 186, 201, 271, 271, 315, 338, 437, 437, 516], "ζ = 1/2": [13, 13, 37, 48, 48, 93, 101, 101, 161, 162, 162, 187, 187, 201, 270, 270, 314, 345, 437, 437, 514], "ζ = 3/4*": [19, 19, 44, 44, 49, 94, 101, 101, 153, 162, 162, 188, 188, 201, 270, 270, 313, 351, 437, 437, 511], "ζ = 1": [21, 21, 42, 42, 53, 95, 101, 101, 149, 162, 162, 188, 188, 201, 270, 270, 313, 353, 437, 437, 509]}}, "density_of_states": {"bin_width_cm-1": 40, "percent_of_modes": [3, 14, 18, 8, 12, 7, 8, 9, 3, 4, 6, 6, 1]}, "mean_frequency_cm-1": 207, "mean_frequency_by_element_cm-1": {"Rb": 91, "Tl": 52, "Mg": 342, "F": 240}, "debye_temperature_of_the_mean_frequency_K": 396, "widest_gap_cm-1": 0, "zero_point_energy_meV_per_atom": 38.4, "vibrational_free_energy_meV_per_atom": {"50 K": 38, "100 K": 33, "200 K": 14, "298 K": -15, "600 K": -145, "1000 K": -375}, "vibrational_entropy_J_per_K_mol_atoms": {"50 K": 4.8, "100 K": 12.0, "200 K": 23.9, "298 K": 32.4, "600 K": 48.9, "1000 K": 61.4}, "isochoric_heat_capacity_J_per_K_mol_atoms": {"50 K": 7.4, "100 K": 13.8, "200 K": 20.1, "298 K": 22.4, "600 K": 24.3, "1000 K": 24.7}, "isochoric_specific_heat_at_298_K_J_per_g_K": 0.402, "mean_on_site_force_constant_N_per_m": {"Rb": 46, "Tl": 41, "Mg": 186, "F": 78}, "rms_displacement_along_one_axis_at_298_K_Å": {"Rb": 0.121, "Tl": 0.132, "Mg": 0.095, "F": 0.126}, "rms_displacement_along_one_axis_at_0_K_Å": {"Rb": 0.049, "Tl": 0.042, "Mg": 0.051, "F": 0.068}, "rms_displacement_by_axis_at_298_K_Å": {"Rb": {"c": 0.124, "perpendicular to c": 0.12}, "Tl": {"c": 0.128, "perpendicular to c": 0.135}, "Mg": {"c": 0.104, "perpendicular to c": 0.09}, "F": {"c": 0.126, "perpendicular to c": 0.127}}}, "structure": {"cell": {"a": 4.03, "c": 14.048}, "sites": [["Rb", "2a", 0, 0, 0], ["Tl", "2a", 0, 0, 0.2988], ["Mg", "2a", 0, 0, 0.653], ["F", "2a", 0, 0, 0.5129], ["F", "2a", 0, 0, 0.7947], ["F", "4b", 0, 0.5, 0.1548]], "relaxed_in": "r²SCAN", "starting_structure": "a calculated one from the Alexandria database"}, "ground_state": {"method": "r²SCAN", "program": "dft", "energy_above_hull_meV_per_atom": 13, "magnetic_order": "none"}, "notes_on_the_results": {"notes": ["The zone's boundary is listed only where a wave doubles the cell. The softest mode there has 41% of its kinetic energy on Tl, 27% on F and 23% on Rb, and moves the atoms mostly perpendicular to c. F moves furthest.", "The spectrum has no gap wider than 6 cm⁻¹."]}, "run_times": {"this_property": ["r²SCAN single point, 40 runs: from 10 s (7 atoms, 128 k-points) to 33 s (14 atoms, 64 k-points) on 4 vCPUs (Intel Xeon), summing to 14 min.", "r²SCAN single point, 45 runs (28 atoms, 32 k-points): 9 to 34 s each on 16 vCPUs, summing to 12 min.", "r²SCAN DFPT permittivity and Born charges with their ground state (7 atoms, 72 k-points, further k-points of its own for the field's response): 13 s on 4 vCPUs (Intel Xeon).", "phonopy, phonon spectrum and thermal properties from given force constants (7 atoms): 3 s on 4 vCPUs (AMD EPYC).", "phonopy, phonon density of states from given force constants (7 atoms): 2 s on 4 vCPUs (AMD EPYC).", "phonopy, phonon dispersion from given force constants (7 atoms): 2 s on 4 vCPUs (AMD EPYC).", "Together these used 4.2 vCPU-hours."]}}